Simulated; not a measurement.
{"formula": "Mo3B", "space_group": "Cmcm", "property": "optical response and colour of a metal", "method": {"name": "r²SCAN", "program": "dft", "known_error": "In our tests on 21 metals, its reflectance near 633 nm missed the measured one by 4 percentage points in the median, but by 19 to 28 in copper, TiN and AuAl₂, and in an earlier test by 38 in VN."}, "notes": ["The spectrum is that of independent particles, without local fields or spin–orbit coupling. The free electrons' damping isn't calculated, but taken as 0.1 eV. The transitions between bands are smeared by 0.1 eV, and their lifetimes, which would smooth peaks and dips, are left out.", "A reflectance is a flat surface's at normal incidence, and the colour is that of its mirror reflection in daylight. They and ε are means over polarisations. The film is free-standing and has that mean ε, and the sunlight is AM1.5G. The sphere is far smaller than the wavelength, and a value for a range is a mean over photon energy. The dip is the lowest clear local minimum from 390 to 750 nm, and its place is only rough.", "The lowest plasmon is taken as the first energy at which ε₁ rises through zero with an ε₂ under 2, or under 5 if that zero is sharp."], "structure": {"cell": {"a": 3.143, "b": 9.151, "c": 7.31}, "sites": [["Mo", "4c", 0, 0.058, 0.25], ["Mo", "8f", 0, 0.3548, 0.0566], ["B", "4c", 0, 0.7561, 0.25]], "relaxed_in": "r²SCAN", "starting_structure": "a calculated one from the Alexandria database"}, "values": {"unscreened_plasma_energy_of_free_electrons_eV": 4.4, "least_unscreened_plasma_energy_over_polarisations_eV": 3.97, "polarisation_of_plasmon_and_onset": "along c", "lowest_plasmon_eV": null, "interband_onset_eV": null, "reflectance_percent": {"450 nm": 56, "550 nm": 58, "633 nm": 60, "650 nm": 60}, "permittivity_at_633_nm": {"ε1": 4.2, "ε2": 34}, "dip_in_reflectance": {"wavelength_nm": 420, "reflectance_percent": 55}, "interband_ε2": {"0.5 eV": 92, "0.75 eV": 65, "1 eV": 47, "1.25 eV": 41, "1.5 eV": 36, "2 eV": 33, "3 eV": 25, "5 eV": 14}, "colour_CIELAB": {"L*": 81, "a*": 1, "b*": 2, "C*": 2}, "sunlight_absorbed_by_an_opaque_piece_percent": 38, "daylight_through_a_10_nm_film_percent": 14, "width_of_hyperbolic_range_eV": 0.0, "absorption_of_a_small_sphere_in_water_um2_per_um3": {"400 to 700 nm": 9.0, "700 to 1350 nm": 3.6}, "mean_interband_ε2_from_800_to_2500_nm": 53}, "ground_state": {"method": "r²SCAN", "program": "dft", "energy_above_hull_meV_per_atom": 79, "magnetic_order": "none"}, "notes_on_the_results": {"notes": ["The free electrons' plasma energy is 4.40 eV (4.0 along a, 4.2 along b and 5.0 along c). The plasmon is given for light polarised along c, where the crystal conducts best. That polarisation's ε₁ first rises through zero at 1.24 eV, but with an ε₂ of 40 that is too damped to count as a plasmon. That polarisation has no plasmon up to 24 eV.", "For light polarised along c, the ε₂ of the transitions between bands is already over 1 at 0.3 eV, the lowest energy that is looked at, so no onset is given.", "The absorption of a small sphere of it in water has no strong, clear peak between 0.5 and 5 eV, but rises to 35 μm² per μm³ by 5 eV. The sphere's plasmon needs ε₁ near −3.5 and a small ε₂.", "From 1.28 eV to 1.67 eV, ε₁ is negative for one polarisation and positive for another, and that is the widest of several such stretches. But to count as hyperbolic it has to be larger in size than ε₂ in both, and no such range is 0.05 eV wide. Within that stretch it comes nearest at 1.40 eV, where ε is −2.6 + 44i along a, 9.2 + 32i along b and 2.9 + 38i along c."]}, "run_times": {"this_property": ["r²SCAN single point with independent-particle optics (8 atoms, 576 k-points, 64 empty bands): 22 min on 4 vCPUs (AMD EPYC)."]}}